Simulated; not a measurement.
{"formula": "La2Cr2C2N", "space_group": "C2/m", "property": "magnetic ordering temperature, exchange couplings and magnons", "method": {"name": "r²SCAN linear response, with a classical Monte Carlo", "program": "The DFT code and UppASD 6.0.2"}, "notes": ["The spins are turned slightly, with all the electrons free to relax, and the energy is mapped on E = −Σ J e·e over pairs of unit vectors, so a positive J favours parallel spins.", "The model leaves out anisotropy, which can hold a collinear order against a small gain.", "The Curie–Weiss temperature is much rougher than an ordering temperature, and can have the wrong sign where couplings compete.", "A coupling's neighbours are the number of such pairs that an atom of its first site has, on average.", "The remaining notes are on the crystal's structure and ground state.", "r²SCAN can give a metal moments that are too large, or that the real one lacks, and can choose the wrong order.", "r²SCAN puts the magnetic metals Cr, Fe and Co too low in energy beside many of their compounds, so this crystal's energy above the hull may be too high."], "caution": "Some of these results are doubtful; see the notes after them.", "values": {"neel_temperature_K": null, "mean_field_temperature_K": null, "curie_weiss_temperature_K": 59, "model_keeps_the_order": false, "magnon_bandwidth_meV": null, "mean_spins_with_what_they_induce_μB": {"Cr": 1.23}, "chief_couplings": [{"pair": "Cr–Cr", "distance_Å": 2.53, "neighbours": 2, "spins": "opposed", "J_meV": 10.9}, {"pair": "Cr–Cr", "distance_Å": 3.43, "neighbours": 2, "spins": "parallel", "J_meV": 32.4}, {"pair": "Cr–Cr", "distance_Å": 3.73, "neighbours": 1, "spins": "opposed", "J_meV": -34.0}, {"pair": "Cr–Cr", "distance_Å": 5.07, "neighbours": 2, "spins": "opposed", "J_meV": -6.9}, {"pair": "Cr–Cr", "distance_Å": 5.37, "neighbours": 2, "spins": "parallel", "J_meV": -3.0}, {"pair": "Cr–Cr", "distance_Å": 5.47, "neighbours": 2, "spins": "opposed", "J_meV": -6.2}, {"pair": "Cr–Cr", "distance_Å": 5.55, "neighbours": 4, "spins": "parallel", "J_meV": -2.5}, {"pair": "Cr–Cr", "distance_Å": 7.45, "neighbours": 4, "spins": "opposed", "J_meV": -2.5}]}, "structure": {"cell": {"a": 10.563, "b": 3.429, "c": 6.615, "beta": 122.31}, "sites": [["La", "4i", 0.4277, 0, 0.6657], ["Cr", "4i", 0.1975, 0, 0.0771], ["C", "4i", 0.1992, 0, 0.7672], ["N", "2a", 0, 0, 0]], "relaxed_in": "r²SCAN", "starting_structure": "a calculated one from the Alexandria database"}, "ground_state": {"method": "r²SCAN", "program": "dft", "energy_above_hull_meV_per_atom": 99, "magnetic_order": "antiferromagnetic"}, "notes_on_the_results": {"notes": ["In this calculation it is a metal.", "All of one atom's couplings add up to: Cr +85.8 meV. In such a sum each counts as positive where it favours this order. The model fades them out between 12 and 24 Å, and each sum is of the faded ones, though the chief couplings are given whole. In the model, parallel spins lie 35 meV per spin above this order, with the structure held.", "Cooled in UppASD, the model ends in another collinear order, 31 meV per spin below this order. That gain is 41.6% of the cooled state's energy. In that state the Cr–Cr pairs at 2.53 Å that are opposed in this order have a mean cosine of +1.00, and the Cr–Cr pairs at 5.47 Å that are opposed in this order have a mean cosine of +1.00.", "In a classical Monte Carlo (UppASD) the cooled state orders at 386 K, against 568 K in mean field. Since that state isn't the collinear order that was calculated, neither of its temperatures is given as a value. Couplings from small turns may not hold so far from the calculated order, so they suggest only that turning some spins would lower it.", "The response is on a k-mesh of 540 points, with a smearing of 0.1 eV.", "A metal's distant couplings converge slowly. In our test on 142 metals of up to 16 atoms, by the force theorem, a k-mesh 1.5 times as fine, with the couplings faded out by 36 Å, changed the mean-field temperature by a median 1%. It changed those stiffnesses and magnon speeds that we would give as values by a median 3%, and one in ten by over 14%, and it reversed the order's stability against small turns in 9 of the metals."]}, "run_times": {"this_property": ["r²SCAN single point (14 atoms, 80 k-points, spin-polarised, light settings): 20 s on 4 vCPUs (AMD EPYC).", "r²SCAN single point with exchange couplings (14 atoms, 540 k-points, spin-polarised): 15 min on 16 vCPUs (Intel Xeon).", "UppASD, classical Heisenberg Monte Carlo temperature scan with the model's ground state (4 spins and 2,300 couplings per cell, supercells of some thousands of spins): 11 min on 4 vCPUs (AMD EPYC).", "Together these used 4.7 vCPU-hours."]}}